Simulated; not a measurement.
{"formula": "Sr3CrP3", "space_group": "Cmce", "property": "magnetic ground state among collinear orders", "method": {"name": "r²SCAN+rVV10", "program": "dft", "known_error": "On insulators without a U in our tests, it told rightly whether a magnet has a net moment or is an antiferromagnet in 124 of 135, missed measured ordered moments by 0.4 μB on average, and gave an order to 9 of 22 that really have none. Its competing phases and elements may have used any of our builds. Put on one zero, their energies agreed within 0.13 meV per atom in nine of ten, but about one magnetic run in fifty ended in another state."}, "notes": ["The moments are spins alone, and a site's is that within a sphere whose radius is about 0.4 of its atom's shortest bond.", "A label such as P1 counts that element's sites, in the structure's order.", "r²SCAN puts the magnetic metals Cr, Fe and Co too low in energy beside many of their compounds, so one that has been made can seem unstable, most of all where that element is among its competing phases."], "caution": "Some of these results are doubtful; see the notes after them.", "structure": {"cell": {"a": 18.713, "b": 6.414, "c": 12.326}, "sites": [["Sr", "8f", 0, 0.1627, 0.1576], ["Sr", "16g", 0.1777, 0.1861, 0.8688], ["Cr", "8d", 0.4195, 0, 0], ["P", "8f", 0, 0.2099, 0.4038], ["P", "16g", 0.1567, 0.1935, 0.6177]], "relaxed_in": "r²SCAN+rVV10", "starting_structure": "a calculated one from the Alexandria database"}, "values": {"magnetic_order": "ferromagnetic", "kind_of_order_is_decided_in_this_method": true, "net_moment_μB_per_formula_unit": 3.0, "magnetisation_T": 0.19, "site_moments_μB": {"Cr": 2.7, "P1": -0.1, "P2": -0.06}, "list_of_orders": [{"order": "parallel spins", "energy_meV_per_magnetic_atom": 0}, {"order": "spins opposed in none of the Cr–Cr pairs at 3.01 Å, none at 6.41 Å, half at 6.95 Å and none at 7.11 Å", "energy_meV_per_magnetic_atom": 4.4}, {"order": "spins opposed in none of the Cr–Cr pairs at 3.01 Å, none at 6.41 Å, none at 6.95 Å and all at 7.11 Å", "energy_meV_per_magnetic_atom": 8.1}, {"order": "spins opposed in none of the Cr–Cr pairs at 3.01 Å, none at 6.41 Å, all at 6.95 Å and none at 7.11 Å", "energy_meV_per_magnetic_atom": 8.9}, {"order": "spins opposed in all of the Cr–Cr pairs at 3.01 Å, none at 6.41 Å, none at 6.95 Å and none at 7.11 Å", "energy_meV_per_magnetic_atom": 150}]}, "ground_state": {"method": "r²SCAN+rVV10", "program": "dft", "energy_above_hull_meV_per_atom": 23}, "notes_on_the_results": {"notes": ["By their coarse meshes of k-points, the list's energies can be several meV off.", "This is the lowest state found from 15 collinear starts. The list's distances and energies, per Cr, are from rougher runs with fewer k-points, on the structure relaxed from parallel spins. With the full k-points, and relaxed only where that promised a gain, the best other state of short period (spins opposed in none of the pairs at 3.01 Å, none at 6.41 Å, none at 6.95 Å and all at 7.11 Å) lies 8.1 meV per Cr higher. An order that turns over less often, as with two layers up and two down, or unevenly, as with one spin in four, lies closer to parallel spins, at +4.3 meV per Cr with the full k-points, but isn't counted as the best other state. The list leaves out further states, from +10.6 up.", "Calculated moments can open a gap as narrow as this crystal's in one that is really a metal, as r²SCAN's do in TaSe₂, though a real gap may also be wider."]}}